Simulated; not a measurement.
{"formula": "AlGeO3", "space_group": "P-31m", "property": "self-trapping of a carrier as a small polaron", "of": {"carrier": "hole"}, "method": {"name": "r²SCAN supercell at one k-point, searched from several distortions in PBEsol, with the carrier's self-interaction avoided by taking its energy from an orbital of the distorted, neutral cell and its forces from a run with a twentieth of it, and corrected for the cell's size", "program": "VASP 6.6.1, with our DFT code for the permittivities, and pydefect 0.10.1 for the correction", "known_error": "In 34 cases in oxides and halides, of which only three were free holes, it agreed with measurement on whether a carrier traps itself."}, "notes": ["The supercell has 80 atoms, and its images lie 9.6 Å apart. In that cell, at one mean-value k-point, away from Γ, VASP relaxed five starting distortions with PBEsol, and then with r²SCAN the two lowest that stayed localised. In r²SCAN, at that k-point, the undistorted cell's highest filled orbital is 76% on O and 23% on Ge, counting only what lies within spheres about the atoms. The hole's level is the energy of the highest filled orbital of the distorted, neutral cell.", "The remaining notes are on the crystal's structure and ground state.", "The gap in r²SCAN is typically 20 to 30% too narrow, by our tests."], "caution": "Some of these results are doubtful; see the notes after them.", "values": {"trapping_energy_eV": null}, "structure": {"cell": {"a": 4.822, "c": 5.785}, "sites": [["Al", "2c", "1/3", "2/3", 0], ["Ge", "2e", 0, 0, 0.2916], ["O", "6k", 0.3446, 0, 0.1798]], "relaxed_in": "r²SCAN", "starting_structure": "a calculated one from the Open Quantum Materials Database"}, "ground_state": {"method": "r²SCAN", "program": "our DFT code", "energy_above_hull_meV_per_atom": 19, "magnetic_order": "none"}, "notes_on_the_results": {"notes": ["The numbers below aren't settled, and the hole may not be trapped at all, since it is spread over many atoms, and bound only by the correction for the cell's size.", "The hole traps itself, and gains 0.23 eV over a free one at the valence-band top. Its level lies 1.15 eV above that edge, and the distortion costs 0.92 eV of that.", "15% of its orbital is on one Ge, with 15% on another Ge and 53% in all on six O nearby. The first Ge's 3 bonds to O, of 1.80 Å, shorten by 0.03 Å, and its bond to Ge, of 2.40 Å, lengthens by 0.18 Å.", "These energies already include pydefect's correction for the cell's small size, mostly for the ions' polarisation beyond it. It lowers the hole's energy by 0.35 eV and deepens its level by 0.67 eV, but those parts depend on the supercell, and only the totals belong to the crystal. The correction uses a high-frequency permittivity of 3.2 to 3.5 by axis, and a static permittivity of 6.8 to 9.9 by axis.", "Other starting structures left the hole on a pair of O that were 2.67 Å apart, 0.05 eV higher (too little to tell which is truly lower).", "Hopping barrier: not settled, since at a hop's midpoint the carrier spreads too far for this cell to show whether it is still bound."]}, "run_times": {"this_property": ["Our DFT code, r²SCAN single point (10 atoms, 81 k-points): 8 s on 4 vCPUs (AMD EPYC 7R43).", "Our DFT code, r²SCAN DFPT Γ-point phonons, permittivity and Born charges with their ground state (10 atoms, 81 k-points, further k-points of its own for the field's response): 22 s on 4 vCPUs (AMD EPYC 9R45).", "pydefect, finite-size charge corrections, 6 runs: 4 to 6 s each on 4 vCPUs (AMD EPYC), summing to 27 s."]}}